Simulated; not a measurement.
{"formula": "NaSnF5", "space_group": "C2/c", "property": "relaxed structure and formation energy", "method": {"name": "r²SCAN", "program": "dft", "known_error": "On oxides and halides in our tests, it missed measured formation enthalpies by 0.07 eV per atom and volumes by 1% on average. Its competing phases and elements may have used any of our builds. Put on one zero, their energies agreed within 0.13 meV per atom in nine of ten, but about one magnetic run in fifty ended in another state."}, "notes": ["A learned potential took the relaxation's first steps, and DFT finished it. No distortion of lower symmetry was looked for, except any that an order of spins or orbitals brings, so the crystal may be unstable against one.", "The values with spin–orbit coupling rest on a further run, with no atom moved. All the others leave it out.", "The hull is built from a list of measured and predicted phases of these elements, in the same method. Most of those were relaxed by a learned potential and then loosely by DFT, which in a few left the potential's cell as it was.", "A label such as F1 counts that element's sites, in the structure's order.", "The formation energy is relative to bcc Na, grey Sn and F₂ molecules.", "Our list of phases has no other structure of this formula, so none was compared.", "The gap of a halide in r²SCAN is typically 25 to 35% too narrow, by our tests."], "values": {"formation_energy_eV_per_atom": -2.826, "energy_above_hull_meV_per_atom": 0, "cohesive_energy_eV_per_atom": 4.07, "band_gap_eV": 5.51, "gap_is_direct": true, "least_direct_gap_eV": 5.51, "density_g_per_cm3": 3.59, "volume_Å3_per_atom": 15.63, "magnetic_order": "none", "formation_energy_with_spin_orbit_eV_per_atom": -2.822, "band_gap_with_spin_orbit_eV": 5.51, "least_direct_gap_with_spin_orbit_eV": 5.51, "dimensions_of_bonding": 3, "is_polar": false, "nearest_neighbours_Å": {"Sn–F": 1.93, "Na–F": 2.21}, "neighbours": {"Na": "7 F (4 at 2.21 to 2.30 and 3 at 2.64 to 2.70 Å) [distorted NaF₇ pentagonal bipyramid]", "Sn": "6 F (2 at 1.93, 2 at 1.95 and 2 at 2.05 Å) [SnF₆ octahedron, angles 86 to 94°]", "F1": "2 Sn at 2.05 Å (153° apart) and 1 Na at 2.70 Å", "F2": "1 Sn at 1.95 Å and 2 Na at 2.30 and 2.64 Å", "F3": "1 Sn at 1.93 Å and 1 Na at 2.21 Å"}, "shortest_distances_of_other_pairs_Å": {"Na–Sn": 3.76, "Sn–Sn": 4.0}, "lowest_mixture_of_other_formulas": [{"formula": "Na2SnF6", "space_group": "P4_2/mnm", "share_of_atoms": 0.643, "formation_energy_eV_per_atom": -2.939, "structure_is_from": "the Materials Project"}, {"formula": "SnF4", "space_group": "I4/mmm", "share_of_atoms": 0.357, "formation_energy_eV_per_atom": -2.623, "structure_is_from": "the Materials Project"}], "energy_above_that_mixture_meV_per_atom": 0}, "structure": {"cell": {"a": 9.179, "b": 6.64, "c": 7.994, "beta": 116.06}, "sites": [["Na", "4e", 0, 0.4789, 0.25], ["Sn", "4a", 0, 0, 0], ["F", "4e", 0, 0.0719, 0.25], ["F", "8f", 0.0214, 0.288, 0.9718], ["F", "8f", 0.2328, 0.0308, 0.6229]], "relaxed_in": "r²SCAN", "before_relaxation": {"source": "a calculated one from the Alexandria database", "space_group": "C2/c", "cell": {"a": 9.32, "b": 6.796, "c": 8.144, "beta": 115.91}, "sites": [["Na", "4e", 0, 0.4834, 0.25], ["Sn", "4a", 0, 0, 0], ["F", "4e", 0, 0.0702, 0.25], ["F", "8f", 0.0192, 0.2863, 0.9718], ["F", "8f", 0.2326, 0.0274, 0.6212]]}}, "notes_on_the_results": {"notes": ["Through its 7 F, Na shares edges with 2 Na and 2 Sn, and corners with 4 Sn. Through its 6 F, Sn shares edges with 2 Na, and corners with 4 Na and 2 Sn (Sn–F–Sn 153°).", "The relaxed crystal is itself among the listed phases, one from Alexandria.", "No moments survive from a start with parallel spins.", "The band gap is direct, at Γ."]}, "run_times": {"relaxation_and_ground_state": ["The learned potential PET-MAD, first guess at the structure, which DFT may not use (14 atoms): 14 s on 4 vCPUs (Intel Xeon).", "r²SCAN single point, 3 runs (14 atoms): from 5 s (32 k-points) to 17 s (189 k-points) on 4 vCPUs (Intel Xeon), summing to 39 s.", "r²SCAN relaxation (14 atoms, 48 k-points, 7 steps): 11 s on 4 vCPUs (AMD EPYC 9R45).", "r²SCAN single point with band energies, 2 runs (14 atoms, 48 k-points): 7 s (bands at 5 k-points) and 12 s (bands at 108 k-points) on 4 vCPUs (AMD EPYC 9R45).", "r²SCAN+SOC single point with band energies (14 atoms, 32 k-points, bands at 11 k-points): 15 s on 4 vCPUs (AMD EPYC 9R45).", "Together these used 6.5 vCPU-minutes."]}}